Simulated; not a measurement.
{"formula": "Y", "space_group": "P6_3/mmc", "property": "the elastic constants, and the bulk, shear and Young's moduli", "method": {"name": "small strains, starting from the crystal as relaxed in BEEF-vdW", "program": "VASP 6.6.1", "run_in": "BEEF-vdW", "as_run": ["These runs relaxed the crystal again, and strained it, with the PAW file Y_sv.", "VASP strained the relaxed crystal, in BEEF-vdW."], "in_general": "The cell is strained slightly along each independent direction, its atoms are relaxed, and the elastic constants are read from the stresses, in the ground state's own method and magnetic order. The moduli are Hill's means for a dense polycrystal at 0 K. They say how a perfect crystal gives at first, and nothing of when it yields or breaks. Our DFT code, VASP or ABINIT gives the forces and stresses, and our own scripts fit the constants to them. Outside our DFT code they also relax the atoms, and they correct VASP's stress for its cutoff."}, "notes": ["VASP strained the relaxed crystal, in BEEF-vdW."], "structure": {"cell": {"a": 3.655, "c": 5.672}, "sites": [["Y", "2c", "1/3", "2/3", 0.25]], "relaxed_in": "BEEF-vdW", "starting_structure": "a measured one from the Crystallography Open Database"}, "values": {"bulk_modulus_in_GPa": 43, "shear_modulus_in_GPa": 27, "Young's_modulus_in_GPa": 66}, "notes_on_the_results": {"notes": ["Elastic constants in GPa (atoms relaxed under strains of about 2%, x along a and y in the plane of a and b): C₁₁ = 79.3, C₁₂ = 26.8, C₁₃ = 22.8, C₃₃ = 84.0, C₄₄ = 25.4.", "A polycrystal, by Hill's mean: bulk modulus 43.0 GPa, shear modulus 26.7 GPa, Young's modulus 66.4 GPa, Poisson's ratio 0.24.", "These runs relaxed the crystal again, and strained it, with the PAW file Y_sv. The structure given here is from a relaxation with Y_sv_GW, and its volume is 0.6% larger than theirs."]}, "run_times": {"this_calculation": ["VASP, BEEF-vdW single point for the elastic constants, 7 runs (light settings): from 17 s (2 atoms, 756 k-points) to 2.0 min (4 atoms, 378 k-points, spin-polarised) on 16 vCPUs (AMD EPYC), summing to 6.3 min.", "The learned potential PET-OMat, finite-difference Hessian to precondition DFT's relaxation for the elastic constants, 8 runs (2 atoms): 1 to 26 s each on 4 vCPUs (AMD EPYC), summing to 93 s.", "VASP, BEEF-vdW relaxation for the elastic constants, 4 runs (2 atoms): from 1.8 min (2,250 k-points, 3 steps) to 6.0 min (2,250 k-points, spin-polarised, 3 steps) on 16 vCPUs, summing to 15 min.", "VASP, BEEF-vdW relaxation in a fixed cell for the elastic constants, 4 runs (2 atoms, 7,260 k-points): from 90 s (1 step) to 9.8 min (3 steps) on 16 vCPUs, summing to 19 min.", "Together these used 11 vCPU-hours."]}}